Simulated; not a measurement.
{"formula": "CsTl2Mn3Cl9", "space_group": "R-3m", "property": "band gap", "method": {"name": "HSE06, without phonons or spin–orbit coupling, but for the values that name the coupling", "program": "dft", "known_error": "In our tests on 44 magnetic insulators of 3d metals, HSE06 missed the measured gap, mostly an edge of absorption, by 0.7 eV on average, and was usually too wide."}, "notes": ["Whether the gap is direct is judged in the zone of the magnetic cell, which is twice as large as the crystal's primitive cell and folds its bands.", "Excitations within a partly filled d shell can absorb light far below this gap.", "That is with the moments along c, and is only an estimate, since a magnet's band edges may be other states in the two methods.", "The remaining notes are on the crystal's structure and ground state.", "r²SCAN+U+rVV10 can choose the wrong magnetic order, or give one to a crystal that really has none."], "caution": "The crystal's structure or ground state is in some doubt; see the notes after the results.", "structure": {"cell": {"a": 7.066, "c": 26.971}, "sites": [["Cs", "3a", 0, 0, 0], ["Tl", "6c", 0, 0, 0.2206], ["Mn", "3b", 0, 0, 0.5], ["Mn", "6c", 0, 0, 0.386], ["Cl", "9e", 0.5, 0, 0], ["Cl", "18h", 0.1642, 0.8358, 0.5561]], "relaxed_in": "r²SCAN+U+rVV10 (U = 1.7 eV on Mn)", "starting_structure": "a calculated one, made by putting other elements into a structure from the Materials Project or the Crystallography Open Database and relaxing it with the learned potential PET-OMat"}, "values": {"band_gap_eV": 4.67, "gap_type": "indirect, but nearly direct", "least_direct_gap_eV": 4.69, "band_gap_with_spin_orbit_eV": 4.32, "sizes_of_the_largest_moments_within_atomic_spheres_μB": {"Mn": 4.46}}, "ground_state": {"method": "r²SCAN+U+rVV10", "program": "dft", "energy_above_hull_meV_per_atom": 20, "band_gap_eV": 3.89, "band_gap_with_spin_orbit_eV": 3.54, "magnetic_order": "antiferromagnetic"}, "notes_on_the_results": {"notes": ["The gap with spin–orbit coupling is HSE06's, less the 0.35 eV that the coupling takes from the gap in r²SCAN+U+rVV10 on this structure.", "The remaining notes are on the crystal's structure and ground state.", "The ground state's band edges weren't searched for again with spin–orbit coupling, so its gap with that may be too wide."]}, "run_times": {"this_property": ["HSE06 single point with band energies (30 atoms, 16 k-points, bands at 2 k-points, spin-polarised): 93 s on 32 vCPUs (Intel Xeon)."]}}